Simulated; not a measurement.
{"formula": "Rb3CoRh2Se6", "space_group": "C2/m", "property": "refractive index and optical absorption", "method": {"name": "r²SCAN by independent particles, moved to HSE06's gap, without excitons, local fields, phonons or spin–orbit coupling", "program": "dft", "known_error": "In our tests on 54 crystals with direct gaps over 1.2 eV, it missed the refractive index measured below the gap by 3% on average, while Abbe numbers were about a quarter too high, and absorption near the edge was often only half the measured."}, "notes": ["The onsets share the error of HSE06's gap. In our tests on eight compounds of Cr, Fe, Co or Ni without moments, HSE06's gap was always wider than the measured one, by 0.5 to 2.3 eV, about as much as it lay above plain r²SCAN's.", "Coordinates of k are in the reciprocal axes of the conventional cell."], "caution": "Some of these results are doubtful; see the notes after them.", "structure": {"cell": {"a": 6.618, "b": 11.461, "c": 7.769, "beta": 106.5}, "sites": [["Rb", "2a", 0, 0, 0], ["Rb", "4g", 0, 0.3299, 0], ["Co", "2d", 0, 0.5, 0.5], ["Rh", "4h", 0, 0.1666, 0.5], ["Se", "4i", 0.2288, 0, 0.6615], ["Se", "8j", 0.216, 0.3375, 0.6603]], "relaxed_in": "r²SCAN", "starting_structure": "a calculated one from the Alexandria database"}, "values": {"refractive_index_at_long_wavelengths": 3.06, "electronic_permittivity": 9.38, "refractive_index_at_589_nm": 4.3, "refractive_index_at_589_nm_by_polarisation": {"perpendicular to the ab plane": 3.05, "along b": 4.81, "along a": 4.81}, "birefringence_at_long_wavelengths": 0.641, "birefringence_at_589_nm": 1.769, "abbe_number": null, "onset_of_direct_absorption_at_1_per_μm_eV": 1.88, "onset_above_band_gap_eV": 0.1, "onset_of_direct_absorption_at_10_per_μm_eV": 2.13, "direct_absorption_at_589_nm_per_μm": 8.3, "efficiency_of_an_ideal_solar_cell_0.5_μm_thick_by_direct_absorption_percent": 23.7}, "ground_state": {"method": "r²SCAN", "program": "dft", "energy_above_hull_meV_per_atom": 47, "magnetic_order": "none"}, "notes_on_the_results": {"notes": ["Every transition is moved up by 0.67 eV, which makes the least direct gap 1.87 eV, as in HSE06. The band gap in HSE06 is 1.78 eV, and without phonons nothing is absorbed between the two.", "The transition across r²SCAN's least direct gap, at a point near k = (0.46, 0, −0.42), is weak: its Kane energy 2|p|²/m is 0.39 eV, as a mean over polarisations. The first transition at that point whose mean Kane energy is 1 eV or more lies 0.32 eV higher.", "The polarisations' onsets lie close together: their spread, from where one reaches 1 per μm to where all do, is 0.03 eV.", "Up to 9 eV, the mean ε₂, smoothed by 0.1 eV, has peaks of 14 at 3.1 eV, 7.0 at 4.6 eV and 5.8 at 6.6 eV.", "Light of 589 nm lies above the direct gap, so the index there is the real part of a complex one, which we haven't tested and which can change fast with the wavelength. The mean index doesn't rise from 656 nm to 486, where it is 3.92 and 3.87, so it has no Abbe number.", "Sunlight (AM1.5G) offers 20.3 mA/cm² above the band gap of 1.78 eV, of which a film 500 nm thick on a mirror, with no reflection at its front, absorbs 17.4 by direct transitions. With only the radiative loss of a perfect absorber with that gap, a film's efficiency would be 23.7%.", "If this gap lies between the filled and the empty d levels of Co, HSE06 may overstate it, since in pyrite it sets such levels over 1 eV farther apart than GW does (Zhang and Jiang, 2021, Front. Chem. 9, 747972). The onsets would then be too high, and the index too low.", "The remaining notes are on the crystal's structure and ground state.", "At its size, the gap in r²SCAN is typically 20 to 40% too narrow, by our tests, and can be under half the real one."]}, "run_times": {"this_property": ["HSE06 single point with band energies (12 atoms, 63 k-points, bands at 13 k-points): 88 s on 16 vCPUs (Intel Xeon).", "r²SCAN single point with independent-particle optics (12 atoms, 63 k-points, 155 bands, k·p interpolation between the k-points): 3.2 min on 4 vCPUs (Intel Xeon).", "r²SCAN single point with independent-particle optics (12 atoms, 63 k-points, 1 k-point for the optics, 33 empty bands): 51 s on 4 vCPUs (Intel Xeon).", "Together these used 40 vCPU-minutes."]}}